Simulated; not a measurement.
{"formula": "Sr2Al2Si", "space_group": "C2/m", "property": "optical response and colour of a metal", "method": {"name": "r²SCAN", "program": "dft", "known_error": "In our tests on 21 metals, its reflectance near 633 nm missed the measured one by 4 percentage points in the median, but by 19 to 28 in copper, TiN and AuAl₂, and in an earlier test by 38 in VN."}, "notes": ["The spectrum is that of independent particles, without local fields or spin–orbit coupling. The free electrons' damping isn't calculated, but taken as 0.1 eV. The transitions between bands are smeared by 0.1 eV, and their lifetimes, which would smooth peaks and dips, are left out.", "A reflectance is a flat surface's at normal incidence, and the colour is that of its mirror reflection in daylight. They and ε are means over polarisations. The film is free-standing and has that mean ε, and the sunlight is AM1.5G. The sphere is far smaller than the wavelength, and a value for a range is a mean over photon energy. The dip is the lowest clear local minimum from 390 to 750 nm, and its place is only rough.", "The lowest plasmon is taken as the first energy at which ε₁ rises through zero with an ε₂ under 2, or under 5 if that zero is sharp. The strongest peak of energy loss can lie far higher. Over 8 eV ε₁ often grazes zero, so the plasmon can be many eV wide, and another zero could have counted. Its energy hasn't been tested against measurement."], "values": {"unscreened_plasma_energy_of_free_electrons_eV": 2.56, "least_unscreened_plasma_energy_over_polarisations_eV": 1.06, "polarisation_of_plasmon_and_onset": "in the direction in which the crystal conducts best", "lowest_plasmon_eV": 11.88, "interband_onset_eV": null, "reflectance_percent": {"450 nm": 41, "550 nm": 46, "633 nm": 45, "650 nm": 45}, "permittivity_at_633_nm": {"ε1": 4.5, "ε2": 16}, "dip_in_reflectance": {"wavelength_nm": 440, "reflectance_percent": 40}, "interband_ε2": {"0.5 eV": 25, "0.75 eV": 20, "1 eV": 17, "1.25 eV": 17, "1.5 eV": 15, "2 eV": 16, "3 eV": 12, "5 eV": 5.2}, "colour_CIELAB": {"L*": 73, "a*": -2, "b*": 4, "C*": 5}, "sunlight_absorbed_by_an_opaque_piece_percent": 53, "daylight_through_a_10_nm_film_percent": 31, "width_of_hyperbolic_range_eV": 0.31, "absorption_of_a_small_sphere_in_water_um2_per_um3": {"400 to 700 nm": 17, "700 to 1350 nm": 6.8}, "mean_interband_ε2_from_800_to_2500_nm": 18}, "structure": {"cell": {"a": 12.401, "b": 4.228, "c": 11.602, "beta": 113.5}, "sites": [["Sr", "4i", 0.109, 0, 0.3951], ["Sr", "4i", 0.2861, 0, 0.8554], ["Al", "4i", 0.0327, 0, 0.9103], ["Al", "4i", 0.3916, 0, 0.3842], ["Si", "4i", 0.4352, 0, 0.1864]], "relaxed_in": "r²SCAN", "starting_structure": "a calculated one from the Alexandria database"}, "ground_state": {"method": "r²SCAN", "program": "dft", "energy_above_hull_meV_per_atom": 69, "magnetic_order": "none"}, "notes_on_the_results": {"notes": ["The free electrons' plasma energy is 2.56 eV (3.8 along b, 2.0 at 3° from a and 1.1 nearly perpendicular to the ab plane). The plasmon is given for light polarised in the direction in which the crystal conducts best. That polarisation's ε₁ first rises through zero at 1.07 eV, but with an ε₂ of 8.6 that is too damped to count as a plasmon. The lowest zero that is sharp, or has little loss, is the plasmon at 11.88 eV.", "Up to 8 eV, the mean ε₂ of the transitions between bands has a local peak of 25 at 0.6 eV. For light polarised in the direction in which the crystal conducts best, the ε₂ of the transitions between bands is already over 1 at 0.3 eV, the lowest energy that is looked at, so no onset is given. A clear window, in which it stays under 1 just above the plasmon, is looked for only where the plasmon lies under 5 eV.", "At 633 nm, by axis, ε is 2.2 + 17i along c, 4.7 + 17i along b and 6.7 + 12i perpendicular to the bc plane. Depending on the polarisation, the reflectance runs from 39 to 50%, a contrast of 11 points.", "The absorption of a small sphere of it in water has no strong, clear peak between 0.5 and 5 eV, but rises to 104 μm² per μm³ by 5 eV. The sphere's plasmon needs ε₁ near −3.5 and a small ε₂.", "From 0.3 eV, the lowest energy that is looked at, to 0.61 eV the crystal is hyperbolic: ε₁ is negative for one polarisation and positive for another, and in both larger in size than ε₂. The loss matters least at 0.34 eV, where ε is −94 + 46i along b and 38 + 20i nearly perpendicular to the ab plane. Its upper end is set by the negative ε₁, and just beyond it ε is −20 + 20i along b."]}, "run_times": {"this_property": ["r²SCAN single point with independent-particle optics (10 atoms, 240 k-points, 128 bands, k·p interpolation between the k-points): 33 s on 16 vCPUs (AMD EPYC)."]}}